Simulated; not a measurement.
{"series": "Ions by the loss of H from PbHₙ, in the gas", "what_changes": "the number of H ligands, n", "about": "These values are gathered from the members' own records, and the series may have further members that aren't given here. A pair of members is compared in the methods that have both. The methods disagree on it if two put it in opposite orders, each by more than any stated margin, and it's otherwise too close to tell if one is within that margin. Signs are counted likewise. A percentage is null where the mean size is within the margin. Agreement between methods doesn't show that they're right.", "quantities": [{"quantity": "the threshold at 0 K of dissociative attachment, with the electron on what is lost, in eV", "methods_and_checks": ["A threshold is the least energy that an electron has to bring for the parts at rest, with no barrier or resonance calculated, and a negative one means that the step gives out energy. Single points in PySCF, in a triple-zeta basis with diffuse functions (quadruple zeta for CCSD(T)), on ωB97X-D3(BJ) structures, with a shared spin–orbit shift and, unless the value is vertical, zero-point energy. A member may never have been made. Each ion has the lowest form that any start reached. Other isomers weren't searched for, and may lie lower. Thresholds of attachment aren't checked against measurements."], "members": [{"member": "e⁻ + PbH → Pb + H⁻", "note": "One determinant may give only part of the spin–orbit lowering of the free Pb, so thresholds that produce it may be too high.", "ωB97M-V": 1.22, "PBE0-D3(BJ)": 1.32, "r²SCAN-D4": 1.27, "B2GP-PLYP-D3(BJ)": 1.36, "CCSD(T)": 1.22}, {"member": "e⁻ + PbH2 → PbH + H⁻", "ωB97M-V": 1.41, "PBE0-D3(BJ)": 1.51, "r²SCAN-D4": 1.44, "B2GP-PLYP-D3(BJ)": 1.56, "CCSD(T)": 1.44}, {"member": "e⁻ + PbH3 → PbH2 + H⁻", "ωB97M-V": 0.6, "PBE0-D3(BJ)": 0.75, "r²SCAN-D4": 0.76, "B2GP-PLYP-D3(BJ)": 0.7, "CCSD(T)": 0.58}, {"member": "e⁻ + PbH4 → PbH3 + H⁻", "ωB97M-V": 2.1, "PBE0-D3(BJ)": 2.16, "r²SCAN-D4": 2.05, "B2GP-PLYP-D3(BJ)": 2.24, "CCSD(T)": 2.12}], "agreement": {"margin": 0.05, "all methods": {"on_each_member's_sign": {"agree": 4, "disagree": 0}, "on_each_pair's_order": {"agree": 6, "disagree": 0}}, "PBE0-D3(BJ) against ωB97M-V": {"on_each_member's_sign": {"agree": 4, "disagree": 0}, "on_each_pair's_order": {"agree": 6, "disagree": 0}, "mean_difference": 0.103, "mean_absolute_difference_as_percent_of_the_mean_size": 7.7, "mean_absolute_difference_in_changes_between_members_as_percent_of_their_mean_size": 5.8}, "r²SCAN-D4 against ωB97M-V": {"on_each_member's_sign": {"agree": 4, "disagree": 0}, "on_each_pair's_order": {"agree": 6, "disagree": 0}, "mean_difference": 0.0475, "mean_absolute_difference_as_percent_of_the_mean_size": 5.4, "mean_absolute_difference_in_changes_between_members_as_percent_of_their_mean_size": 13.9}, "B2GP-PLYP-D3(BJ) against ωB97M-V": {"on_each_member's_sign": {"agree": 4, "disagree": 0}, "on_each_pair's_order": {"agree": 6, "disagree": 0}, "mean_difference": 0.133, "mean_absolute_difference_as_percent_of_the_mean_size": 9.9, "mean_absolute_difference_in_changes_between_members_as_percent_of_their_mean_size": 3.2}, "CCSD(T) against ωB97M-V": {"on_each_member's_sign": {"agree": 4, "disagree": 0}, "on_each_pair's_order": {"agree": 6, "disagree": 0}, "mean_difference": 0.0075, "mean_absolute_difference_as_percent_of_the_mean_size": 1.3, "mean_absolute_difference_in_changes_between_members_as_percent_of_their_mean_size": 3.6}}}, {"quantity": "the threshold at 0 K of dissociative ionisation, in eV", "methods_and_checks": ["A threshold is the least energy that an electron has to bring for the parts at rest, with no barrier or resonance calculated, and a negative one means that the step gives out energy. Single points in PySCF, in a triple-zeta basis with diffuse functions (quadruple zeta for CCSD(T)), on ωB97X-D3(BJ) structures, with a shared spin–orbit shift and, unless the value is vertical, zero-point energy. A member may never have been made. Each ion has the lowest form that any start reached. Other isomers weren't searched for, and may lie lower. The check that follows covers only the members that are marked as within it. On 16 measured thresholds of dissociative ionisation (of halomethanes, three hydrides and three carbonyls), ωB97M-V is off by a mean of 0.25 eV (2.1%), which passes the limit of 3% that was set beforehand, as do its trends."], "members": [{"member": "e⁻ + PbH → Pb⁺ + H + 2 e⁻", "ωB97M-V": 8.9, "PBE0-D3(BJ)": 8.93, "r²SCAN-D4": 9.05, "B2GP-PLYP-D3(BJ)": 8.81, "CCSD(T)": 8.92}, {"member": "e⁻ + PbH2 → PbH⁺ + H + 2 e⁻", "ωB97M-V": 9.41, "PBE0-D3(BJ)": 9.4, "r²SCAN-D4": 9.51, "B2GP-PLYP-D3(BJ)": 9.3, "CCSD(T)": 9.41}, {"member": "e⁻ + PbH3 → PbH2⁺ (as loosely held pieces) + H + 2 e⁻", "note": "PbH2⁺ has 2 stretched or broken Pb–H bonds (2.53, 2.54 Å) and 1 new H–H contact at a bonding distance (0.76 Å). Without the long bonds, its pieces are Pb (Hirshfeld charge +0.88) and H2 (Hirshfeld charge +0.12). So this value isn't comparable with an intact ion's.", "ωB97M-V": 8.08, "PBE0-D3(BJ)": 8.1, "r²SCAN-D4": 8.22, "B2GP-PLYP-D3(BJ)": 7.79, "CCSD(T)": 7.99}, {"member": "e⁻ + PbH4 → PbH3⁺ + H + 2 e⁻", "ωB97M-V": 10.27, "PBE0-D3(BJ)": 10.22, "r²SCAN-D4": 10.3, "B2GP-PLYP-D3(BJ)": 10.17, "CCSD(T)": 10.3}], "agreement": {"margin": 0.05, "all methods": {"on_each_member's_sign": {"agree": 4, "disagree": 0}, "on_each_pair's_order": {"agree": 6, "disagree": 0}}, "PBE0-D3(BJ) against ωB97M-V": {"on_each_member's_sign": {"agree": 4, "disagree": 0}, "on_each_pair's_order": {"agree": 6, "disagree": 0}, "mean_difference": -0.0025, "mean_absolute_difference_as_percent_of_the_mean_size": 0.3, "mean_absolute_difference_in_changes_between_members_as_percent_of_their_mean_size": 3.8}, "r²SCAN-D4 against ωB97M-V": {"on_each_member's_sign": {"agree": 4, "disagree": 0}, "on_each_pair's_order": {"agree": 6, "disagree": 0}, "mean_difference": 0.105, "mean_absolute_difference_as_percent_of_the_mean_size": 1.1, "mean_absolute_difference_in_changes_between_members_as_percent_of_their_mean_size": 5.6}, "B2GP-PLYP-D3(BJ) against ωB97M-V": {"on_each_member's_sign": {"agree": 4, "disagree": 0}, "on_each_pair's_order": {"agree": 6, "disagree": 0}, "mean_difference": -0.147, "mean_absolute_difference_as_percent_of_the_mean_size": 1.6, "mean_absolute_difference_in_changes_between_members_as_percent_of_their_mean_size": 8.6}, "CCSD(T) against ωB97M-V": {"on_each_member's_sign": {"agree": 4, "disagree": 0}, "on_each_pair's_order": {"agree": 6, "disagree": 0}, "mean_difference": -0.01, "mean_absolute_difference_as_percent_of_the_mean_size": 0.4, "mean_absolute_difference_in_changes_between_members_as_percent_of_their_mean_size": 5.4}}}, {"quantity": "the threshold at 0 K of dissociative attachment, with the electron on what remains, in eV", "methods_and_checks": ["A threshold is the least energy that an electron has to bring for the parts at rest, with no barrier or resonance calculated, and a negative one means that the step gives out energy. Single points in PySCF, in a triple-zeta basis with diffuse functions (quadruple zeta for CCSD(T)), on ωB97X-D3(BJ) structures, with a shared spin–orbit shift and, unless the value is vertical, zero-point energy. A member may never have been made. Each ion has the lowest form that any start reached. Other isomers weren't searched for, and may lie lower. Thresholds of attachment aren't checked against measurements."], "members": [{"member": "e⁻ + PbH → Pb⁻ + H", "ωB97M-V": 1.56, "PBE0-D3(BJ)": 1.35, "r²SCAN-D4": 1.28, "B2GP-PLYP-D3(BJ)": 1.43, "CCSD(T)": 1.4}, {"member": "e⁻ + PbH2 → PbH⁻ + H", "ωB97M-V": 1.39, "PBE0-D3(BJ)": 1.19, "r²SCAN-D4": 1.11, "B2GP-PLYP-D3(BJ)": 1.26, "CCSD(T)": 1.28}, {"member": "e⁻ + PbH3 → PbH2⁻ + H", "ωB97M-V": 0.38, "PBE0-D3(BJ)": 0.28, "r²SCAN-D4": 0.28, "B2GP-PLYP-D3(BJ)": 0.23, "CCSD(T)": 0.28}, {"member": "e⁻ + PbH4 → PbH3⁻ + H", "ωB97M-V": 0.71, "PBE0-D3(BJ)": 0.61, "r²SCAN-D4": 0.57, "B2GP-PLYP-D3(BJ)": 0.58, "CCSD(T)": 0.62}], "agreement": {"margin": 0.05, "all methods": {"on_each_member's_sign": {"agree": 4, "disagree": 0}, "on_each_pair's_order": {"agree": 6, "disagree": 0}}, "PBE0-D3(BJ) against ωB97M-V": {"on_each_member's_sign": {"agree": 4, "disagree": 0}, "on_each_pair's_order": {"agree": 6, "disagree": 0}, "mean_difference": -0.152, "mean_absolute_difference_as_percent_of_the_mean_size": 15.1, "mean_absolute_difference_in_changes_between_members_as_percent_of_their_mean_size": 10.2}, "r²SCAN-D4 against ωB97M-V": {"on_each_member's_sign": {"agree": 4, "disagree": 0}, "on_each_pair's_order": {"agree": 6, "disagree": 0}, "mean_difference": -0.2, "mean_absolute_difference_as_percent_of_the_mean_size": 19.8, "mean_absolute_difference_in_changes_between_members_as_percent_of_their_mean_size": 16.1}, "B2GP-PLYP-D3(BJ) against ωB97M-V": {"on_each_member's_sign": {"agree": 4, "disagree": 0}, "on_each_pair's_order": {"agree": 6, "disagree": 0}, "mean_difference": -0.135, "mean_absolute_difference_as_percent_of_the_mean_size": 13.4, "mean_absolute_difference_in_changes_between_members_as_percent_of_their_mean_size": 1.4}, "CCSD(T) against ωB97M-V": {"on_each_member's_sign": {"agree": 4, "disagree": 0}, "on_each_pair's_order": {"agree": 6, "disagree": 0}, "mean_difference": -0.115, "mean_absolute_difference_as_percent_of_the_mean_size": 11.4, "mean_absolute_difference_in_changes_between_members_as_percent_of_their_mean_size": 5.2}}}]}